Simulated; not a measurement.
{"formula": "Ba2Fe2O5", "space_group": "Imma", "property": "electric field gradients and quadrupole couplings", "method": {"name": "r²SCAN+U (U = 2.5 eV on Fe)", "program": "dft", "known_error": "In our tests on 74 crystals, none a known magnet or with a U, 83 quadrupole couplings lay typically 10% from the measured ones, but small ones can be far off, and in four salts with nearly degenerate d orbitals Fe's Mössbauer splittings were mostly 1.6 to 3 times too large."}, "notes": ["The gradients are for atoms at rest. Vzz is the tensor's principal value of largest size. A coupling is the size of eQVzz/h, for the isotope's tabulated quadrupole moment Q (Stone, IAEA, INDC(NDS)-0833, 2021). A site's number counts its element's sites in the structure's order.", "The gradients are those of the magnetic state, whose order, uneven filling of the orbitals or slight distortion can give a site a gradient or an asymmetry that the structure's symmetry forbids. Where it makes a site's atoms differ, the largest is given. An NQR line leaves out the hyperfine field of that order, which would split it.", "The remaining notes are on the crystal's structure and ground state.", "In our tests on oxides, the gap in r²SCAN with a U missed measured ones by 0.5 eV on average, and was about as often too wide as too narrow.", "r²SCAN+U can choose the wrong magnetic order, or give one to a crystal that really has none."], "caution": "The crystal's structure or ground state is in some doubt; see the notes after the results.", "values": {"sites": {"Ba": {"Vzz_1e21_V_per_m2": 10.1, "asymmetry": 0.37, "isotope": "137Ba", "quadrupole_coupling_size_MHz": 57.6, "highest_NQR_line_MHz": 29.5}, "Fe1": {"Vzz_1e21_V_per_m2": 5.16, "asymmetry": 0.15}, "Fe2": {"Vzz_1e21_V_per_m2": -9.04, "asymmetry": 0.37}, "O1": {"Vzz_1e21_V_per_m2": 5.65, "asymmetry": 0.62, "Vzz_axis": "towards a neighbouring Fe", "isotope": "17O", "quadrupole_coupling_size_MHz": 3.49, "highest_NQR_line_MHz": 0.985}, "O2": {"Vzz_1e21_V_per_m2": 6.75, "asymmetry": 0.02, "Vzz_axis": "towards a neighbouring Fe", "isotope": "17O", "quadrupole_coupling_size_MHz": 4.18, "highest_NQR_line_MHz": 1.25}, "O3": {"Vzz_1e21_V_per_m2": 6.33, "asymmetry": 0.12, "Vzz_axis": "at 28° to its shortest bond (to Fe)", "isotope": "17O", "quadrupole_coupling_size_MHz": 3.92, "highest_NQR_line_MHz": 1.17}}}, "structure": {"cell": {"a": 5.795, "b": 15.535, "c": 5.885}, "sites": [["Ba", "8h", 0, 0.1163, 0.5003], ["Fe", "4a", 0, 0, 0], ["Fe", "4e", 0, 0.25, 0.0528], ["O", "4c", 0.25, 0.25, 0.25], ["O", "8g", 0.25, 0.0078, 0.25], ["O", "8h", 0, 0.1375, 0.9451]], "relaxed_in": "r²SCAN+U (U = 2.5 eV on Fe)", "starting_structure": "a calculated one from the Materials Project"}, "ground_state": {"method": "r²SCAN+U", "program": "dft", "energy_above_hull_meV_per_atom": 22, "magnetic_order": "antiferromagnetic"}, "notes_on_the_results": {"notes": ["By Löwdin's projections, O1's p orbital along the axis of Vzz holds 1.62 electrons, and the two across it 1.73 each on average; O2's p orbital along the axis of Vzz holds 1.63 electrons, and the two across it 1.72 each on average; O3's p orbital along the axis of Vzz holds 1.63 electrons, and the two across it 1.73 each on average. These counts move charge from anions to cations, so they compare only between sites with like neighbours, and to about 0.03 electron. In our tests an imbalance of under 0.2 electron followed the gradient poorly.", "The remaining notes are on the crystal's structure and ground state.", "The crystal's relaxation began in space group Ima2 with 18 atoms in the primitive cell, and ended within 0.03 Å of the higher symmetry of space group Imma.", "The crystal lies 22 meV per atom above another structure of this formula, one from the Materials Project in space group P2_1/c."]}, "run_times": {"this_property": ["r²SCAN+U single point with electric field gradients (36 atoms, 80 k-points, spin-polarised): 2.5 min on 16 vCPUs (AMD EPYC).", "r²SCAN+U single point (36 atoms, 80 k-points, spin-polarised): 2.8 min on 16 vCPUs (AMD EPYC).", "Together these used 86 vCPU-minutes."]}}